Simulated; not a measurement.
{"formula": "Y3Sc2Al3O12", "space_group": "Ia-3d", "property": "an insulator's quasiparticle gap, with spin–orbit coupling", "method": {"name": "G₀W₀ with spin–orbit coupling, starting from the crystal as relaxed in r²SCAN", "program": "dft", "run_in": "G₀W₀ with spin–orbit coupling", "as_run": ["G₀W₀ from r²SCAN, by the DFT code, on the structure that r²SCAN relaxed in the DFT code, with the screening's full dependence on frequency and without phonons. Each band edge is then moved as spin–orbit coupling moves it in r²SCAN."], "by_quantity": ["band gap, least direct gap: G₀W₀ from r²SCAN, plus r²SCAN's shift by spin–orbit coupling"], "in_general": "One step of many-body perturbation theory corrects the band edges, usually r²SCAN's. With elements beyond Ni, each then moves as spin–orbit coupling moves it in r²SCAN. Excitons and phonons are left out. On 23 heavy-atom crystals it missed measured gaps by 0.2 eV on average and 0.9 at worst, mostly too wide. Beyond those, CsF's was 0.8 too narrow. Copper's filled d levels make gaps about 1 eV too narrow, probably partly because our basis is incomplete. The DFT code calculates the quasiparticle levels, and r²SCAN's with and without the coupling. Our own scripts extrapolate the first in plane waves and k-points, interpolate them onto the crystal's denser bands, and add the coupling's effect.", "caveats": ["No parameter was fitted to measurement, but r²SCAN is G₀W₀'s usual start here because it came nearest to measured gaps in tests, which may have included this crystal."]}, "notes": ["G₀W₀ from r²SCAN, by the DFT code, on the structure that r²SCAN relaxed in the DFT code, with the screening's full dependence on frequency and without phonons. Each band edge is then moved as spin–orbit coupling moves it in r²SCAN."], "structure": {"cell": {"a": 12.333}, "sites": [["Y", "24c", 0.125, 0, 0.25], ["Sc", "16a", 0, 0, 0], ["Al", "24d", 0.375, 0, 0.25], ["O", "96h", 0.0315, 0.0568, 0.6568]], "relaxed_in": "r²SCAN", "starting_structure": "a calculated one from the Materials Project"}, "values": {"band_gap_by_G₀W₀_plus_r²SCAN's_shift_by_spin–orbit_coupling_in_eV": 7.04, "least_direct_gap_by_G₀W₀_plus_r²SCAN's_shift_by_spin–orbit_coupling_in_eV": 7.04, "excess_of_the_least_direct_gap_over_the_band_gap_by_G₀W₀_plus_r²SCAN's_shift_by_spin–orbit_coupling_in_eV": 0}, "notes_on_the_results": {"notes": ["Band gap in G₀W₀, with spin–orbit coupling: 7.04 eV, direct, at Γ. Without the coupling the band gap is 7.04 eV. The steps and the error that follow are of that gap.", "In r²SCAN, G₀W₀'s two edge states lie 4.96 eV apart. With bare exact exchange in place of r²SCAN's exchange and correlation they would lie 15.2 eV apart, so screening takes back 8.2 eV. The quasiparticles' weights Z are 0.79 at the top and 0.84 at the bottom.", "Convergence: 8 k-points, with the screening and the empty bands cut off at 100 eV, give an unconverged 6.52 eV. Extrapolating the mesh, from 2 and 8 points, changes that by 0.00 eV. Extrapolating the basis, by runs with harder PAW files and cutoffs of up to 260 eV on a coarser mesh, and by a remainder that is fitted to higher cutoffs in small cells, changes it by +0.52 eV. The numerical error is about ±0.10 eV, mostly from the basis."], "on_the_method": {"caveats": ["The numerical error is about ±0.10 eV, mostly from the basis."], "uncertainty_of_the_calculation": {"band gap": "0.1 eV"}}}, "run_times": {"this_calculation": ["G₀W₀@r²SCAN quasiparticle energies with their ground state, 3 runs (80 atoms): from 40 s (1 k-point, 2,402 bands, 100 eV screening cutoff) to 78 s (2 k-points, 2,402 bands, 100 eV screening cutoff) on 16 vCPUs (AMD EPYC), summing to 3.1 min.", "G₀W₀@r²SCAN quasiparticle energies with their ground state, 3 runs (80 atoms): from 2.1 min (1 k-point, 4,834 bands, 165 eV screening cutoff) to 10 min (1 k-point, 9,249 bands, 260 eV screening cutoff) on 60 vCPUs (AMD EPYC), summing to 15 min.", "r²SCAN+SOC single point with band energies (80 atoms, 3×3×3 k-mesh, with a search for the band edges over many further k-points): 1.9 min on 16 vCPUs (AMD EPYC).", "Together these used 16 vCPU-hours."]}}